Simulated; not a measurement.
{"material": "BiI₃ on PtSTe", "family": "stacked monolayers of unlike semiconductors", "design": {"first": "PtSTe", "second": "BiI3"}, "what": "The band offsets of one monolayer on another. The barrier for an electron is the second sheet's conduction edge less the first's, and for a hole the first's valence edge less the second's. Where a sheet's two faces are of different elements, the one named last faces the other sheet. A polar sheet's free structure may be given either way up. No sheet's stability was tested. Structures are Cartesian, in Å.", "method": "Each free sheet is relaxed in r²SCAN+rVV10 within its structure type, after a rough relaxation in PBEsol. Its band edges against the vacuum are HSE06's, with r²SCAN's shift by spin–orbit coupling. A slightly strained common cell, relaxed in r²SCAN+rVV10, adds the dipole that joining makes. It stands for a twisted or incommensurate stack, on which the spacing and binding depend. The sheets' mixing of states and screening of each other are left out, as are excitons, and an alloy is one ordered cell. All is in VASP, without spin polarisation.", "check_against_measurements": {"summary": "No barrier for electrons was scored against a measurement in this family. Five between dichalcogenides of Mo, W or Pt were missed by 0.07 eV on average (Baranowski 2017, Li 2021, Catanzaro 2023, Zhao 2024, Zhang 2025). The one that was found for another sheet, from MoS₂ into BN, is converted from two measurements for holes that disagree (Xing 2020, Huberich 2026), and the calculation is 1.3 eV under their mean. The barrier for holes failed its check, mostly through doubtful measurements that it missed by up to 2.8 eV, as from WSe₂ into SnS₂ (Zribi 2019). It was 0.4 to 0.5 eV too small into BN from three dichalcogenides (Ulstrup 2019, Sushko 2020, Magorrian 2022), and 0.4 too large from MoSe₂ into PbI₂ (Xiao 2020). From WS₂ into GaS it is 0.97 eV, against 0.58 for stoichiometric GaS and 0.92 for a sulphur-poor film (Lu 2021). The least change below is a guess from those misses. No binding energy was checked.", "properties": {"barrier for electrons": {"bar": "unchecked", "least_change_taken_as_resolved": "0.6 eV"}}, "failed": {"barrier for holes": "an error in a change of 1.12 eV, against a bar of 0.35 and 1.07 for predicting no change, mostly through three doubtful measurements among nine"}}, "first": {"name": "PtSTe", "formula": "PtTeS", "structure_type": "octahedra, like CdI₂", "edges_against_the_facing_vacuum_eV": {"r2SCAN": {"valence": -4.989, "conduction": -3.911}, "HSE06": {"valence": -5.158, "conduction": -3.717}, "HSE06_with_spin_orbit_shift": {"valence": -4.976, "conduction": -3.746}}, "edges_in_this_cell's_zone": ["Γ", "K"], "gap_eV": 1.23, "least_direct_gap_eV": 1.786, "vacuum_rise_from_far_to_facing_side_eV": -1.621, "before_relaxing": {"symbols": ["S", "Pt", "Te"], "cell": [[3.4463, 0.0, 0.0], [-1.72315, 2.984583, 0.0], [0.0, 0.0, 17.243592]], "positions": [[-0.0, 1.989722, 7.0], [0.0, 0.0, 8.359818], [1.72315, 0.994861, 10.243592]]}, "relaxed": {"symbols": ["S", "Pt", "Te"], "cell": [[3.755893, 0.0, 0.0], [-1.877947, 3.252699, 0.0], [0.0, 0.0, 16.6527]], "positions": [[-0.0, 2.168466, 7.0], [-0.0, 0.0, 8.208981], [1.877947, 1.084233, 9.6527]]}}, "second": {"name": "BiI3", "formula": "BiI3", "structure_type": "a honeycomb of octahedra, like BiI₃", "edges_against_the_facing_vacuum_eV": {"r2SCAN": {"valence": -6.757, "conduction": -3.831}, "HSE06": {"valence": -7.041, "conduction": -3.775}, "HSE06_with_spin_orbit_shift": {"valence": -6.792, "conduction": -4.628}}, "edges_in_this_cell's_zone": ["0.28 Å⁻¹ from Γ", "Γ"], "gap_eV": 2.164, "least_direct_gap_eV": 2.33, "vacuum_rise_from_far_to_facing_side_eV": -0.0, "before_relaxing": {"symbols": ["I", "I", "I", "Bi", "I", "I", "Bi", "I"], "cell": [[7.455266, 0.0, 0.0], [-3.727633, 6.45645, 0.0], [0.0, 0.0, 17.396724]], "positions": [[1.242544, 2.15215, 7.0], [2.485089, 0.0, 10.396724], [4.970178, -0.0, 7.0], [0.0, 4.3043, 8.698362], [2.485089, 4.3043, 10.396724], [-2.485089, 4.3043, 7.0], [3.727633, 2.15215, 8.698362], [-1.242544, 2.15215, 10.396724]]}, "relaxed": {"symbols": ["I", "I", "I", "Bi", "I", "I", "Bi", "I"], "cell": [[7.569155, 0.0, 0.0], [-3.784578, 6.555081, 0.0], [0.0, 0.0, 17.616638]], "positions": [[1.27976, 2.216609, 7.0], [2.559519, 0.0, 10.616638], [5.009636, 0.0, 7.0], [0.0, 4.370054, 8.808319], [2.504818, 4.338472, 10.616638], [-2.504818, 4.338472, 7.0], [3.784578, 2.185027, 8.808319], [-1.27976, 2.216609, 10.616638]]}}, "alignment": "type II, with electrons in BiI₃ and holes in PtSTe, 0.36 eV apart", "barriers_from_first_into_second_eV": {"electron": -0.873, "hole": 1.807}, "stack": {"principal_strains": [[-0.0158, -0.0158], [0.0166, 0.0166]], "spacing_A": 3.848, "rigid_binding_meV_per_A2": 11.03, "rise_of_second_sheet_by_the_dipole_eV": 0.008, "before_relaxing": {"symbols": ["S", "Pt", "Te", "S", "Pt", "Te", "S", "Pt", "Te", "S", "Pt", "Te", "S", "Pt", "Te", "S", "Pt", "Te", "S", "Pt", "Te", "S", "Pt", "Te", "S", "Pt", "Te", "S", "Pt", "Te", "S", "Pt", "Te", "S", "Pt", "Te", "S", "Pt", "Te", "I", "I", "I", "Bi", "I", "I", "Bi", "I", "I", "I", "I", "Bi", "I", "I", "Bi", "I", "I", "I", "I", "Bi", "I", "I", "Bi", "I"], "cell": [[13.327863, 0.0, 0.0], [-6.663932, 11.542268, 0.0], [0.0, 0.0, 23.896338]], "positions": [[-1.537831, 9.174623, 7.0], [-3.075661, 10.654401, 8.208981], [-3.588272, 8.582711, 9.6527], [2.05044, 8.286756, 7.0], [0.51261, 9.766534, 8.208981], [-1e-06, 7.694845, 9.6527], [5.638711, 7.398889, 7.0], [4.100881, 8.878668, 8.208981], [3.58827, 6.806978, 9.6527], [9.226982, 6.511023, 7.0], [7.689152, 7.990801, 8.208981], [7.176541, 5.919111, 9.6527], [-0.51261, 5.623156, 7.0], [-2.050441, 7.102934, 8.208981], [-2.563051, 5.031244, 9.6527], [3.07566, 4.735289, 7.0], [1.53783, 6.215067, 8.208981], [1.02522, 4.143378, 9.6527], [6.663931, 3.847422, 7.0], [5.126101, 5.327201, 8.208981], [4.613491, 3.255511, 9.6527], [10.252202, 2.959556, 7.0], [8.714372, 4.439334, 8.208981], [8.201762, 2.367644, 9.6527], [0.51261, 2.071689, 7.0], [-1.02522, 3.551467, 8.208981], [11.790032, 1.479777, 9.6527], [4.100881, 1.183822, 7.0], [2.563051, 2.6636, 8.208981], [2.05044, 0.591911, 9.6527], [7.689152, 0.295955, 7.0], [6.151321, 1.775734, 8.208981], [-1.025221, 11.246312, 9.6527], [4.613491, 10.950356, 7.0], [9.739592, 0.887867, 8.208981], [2.56305, 10.358445, 9.6527], [-5.126102, 10.06249, 7.0], [0.0, 0.0, 8.208981], [6.151321, 9.470578, 9.6527], [4.720514, 2.716412, 16.896338], [4.720515, 5.318433, 13.2797], [2.563416, 6.563835, 16.896338], [4.752621, 0.17, 15.088019], [2.563416, 1.471011, 13.2797], [0.31, 10.466867, 16.896338], [2.53131, 4.017423, 15.088019], [6.973932, 1.415401, 13.2797], [-1.943418, 6.563835, 16.896338], [-1.943417, 9.165856, 13.2797], [-4.100515, 10.411257, 16.896338], [-1.911311, 4.017423, 15.088019], [9.227348, 5.318434, 13.2797], [0.31, 2.772022, 16.896338], [-4.132622, 7.864846, 15.088019], [0.31, 5.262823, 13.2797], [4.720514, 10.411257, 16.896338], [11.384447, 1.471011, 13.2797], [9.227348, 2.716412, 16.896338], [4.752621, 7.864845, 15.088019], [2.563416, 9.165856, 13.2797], [6.973931, 6.619444, 16.896338], [9.195242, 0.17, 15.088019], [6.973932, 9.110246, 13.2797]]}, "relaxed": {"symbols": ["S", "Pt", "Te", "S", "Pt", "Te", "S", "Pt", "Te", "S", "Pt", "Te", "S", "Pt", "Te", "S", "Pt", "Te", "S", "Pt", "Te", "S", "Pt", "Te", "S", "Pt", "Te", "S", "Pt", "Te", "S", "Pt", "Te", "S", "Pt", "Te", "S", "Pt", "Te", "I", "I", "I", "Bi", "I", "I", "Bi", "I", "I", "I", "I", "Bi", "I", "I", "Bi", "I", "I", "I", "I", "Bi", "I", "I", "Bi", "I"], "cell": [[13.327863, 0.0, 0.0], [-6.663932, 11.542268, 0.0], [0.0, 0.0, 24.144164]], "positions": [[-1.537551, 9.17347, 7.00847], [-3.073179, 10.651445, 8.242609], [-3.59458, 8.580911, 9.731249], [2.045592, 8.284876, 7.006776], [0.511751, 9.767879, 8.242813], [0.001284, 7.695104, 9.732957], [5.636934, 7.392624, 7.006814], [4.096364, 8.877663, 8.236917], [3.584303, 6.811207, 9.731687], [9.226795, 6.5113, 7.009775], [7.688209, 7.987877, 8.243376], [7.17502, 5.919614, 9.737986], [-0.513057, 5.628239, 7.006316], [-2.051387, 7.104645, 8.244806], [-2.555335, 5.028792, 9.727283], [3.079315, 4.735231, 7.010176], [1.537503, 6.213237, 8.243108], [1.029352, 4.135316, 9.722092], [6.663377, 3.848792, 7.012283], [5.125703, 5.327328, 8.249457], [4.614443, 3.253943, 9.737534], [10.247168, 2.966785, 7.002364], [8.715892, 4.442025, 8.245412], [8.206725, 2.372453, 9.731067], [0.519653, 2.073485, 7.000226], [-1.023528, 3.553916, 8.232815], [11.796784, 1.478145, 9.704478], [4.109159, 1.183031, 7.007592], [2.566985, 2.662314, 8.240874], [2.044253, 0.585052, 9.71709], [7.683841, 0.297455, 7.007634], [6.151884, 1.775898, 8.248338], [-1.02616, 11.245424, 9.734226], [4.608247, 10.950959, 7.0], [9.736743, 0.890847, 8.234691], [2.563223, 10.3668, 9.720078], [-5.121631, 10.054884, 7.004028], [0.000725, -0.002292, 8.225395], [6.143856, 9.475877, 9.714343], [4.695887, 2.704375, 17.141126], [4.704834, 5.326994, 13.566749], [2.590078, 6.553658, 17.142488], [4.758142, 0.168356, 15.363542], [2.586798, 1.495514, 13.572354], [0.306437, 10.493921, 17.142166], [2.533356, 4.015396, 15.363809], [6.969291, 1.390105, 13.56612], [-1.965044, 6.546894, 17.144164], [-1.958456, 9.182447, 13.566152], [-4.077097, 10.395892, 17.14101], [-1.913291, 4.025322, 15.368879], [9.239151, 5.330935, 13.571612], [0.311452, 2.800471, 17.13994], [-4.135966, 7.865107, 15.365462], [0.300758, 5.249469, 13.57816], [4.695347, 10.398666, 17.13994], [11.354559, 1.480415, 13.589044], [9.249413, 2.70097, 17.141713], [4.748574, 7.858858, 15.366211], [2.588088, 9.163524, 13.577122], [6.976008, 6.646654, 17.143236], [9.196337, 0.171475, 15.369538], [6.988596, 9.080059, 13.577115]]}}, "run_times": ["r²SCAN+rVV10 relaxation of a free sheet in VASP, on 8×8 k-points (3 atoms): 341 s on 16 vCPUs (Intel Xeon).", "r²SCAN and HSE06 bands of a free sheet in VASP, on 12×12 k-points (3 atoms): 122 s on 16 vCPUs (AMD EPYC).", "r²SCAN bands of a free sheet with spin–orbit coupling in VASP, on 24×24 k-points (3 atoms): 206 s on 16 vCPUs (Intel Xeon).", "r²SCAN+rVV10 relaxation of a free sheet in VASP, on 5×5 k-points (8 atoms): 1,596 s on 16 vCPUs (Intel Xeon).", "r²SCAN and HSE06 bands of a free sheet in VASP, on 6×6 k-points (8 atoms): 216 s on 60 vCPUs (AMD EPYC).", "r²SCAN bands of a free sheet with spin–orbit coupling in VASP, on 6×6 k-points (8 atoms): 369 s on 60 vCPUs (Intel Xeon).", "r²SCAN+rVV10 search for the stack's spacing in VASP, on 2×2 k-points (63 atoms): 2,473 s on 60 vCPUs (AMD EPYC).", "r²SCAN+rVV10 relaxation of the stack in VASP, on 2×2 k-points (63 atoms): 3,636 s on 60 vCPUs (AMD EPYC).", "r²SCAN+rVV10 energy and dipole of the stack in VASP, on 2×2 k-points (63 atoms): 921 s on 60 vCPUs (AMD EPYC).", "r²SCAN+rVV10 energy and dipole of the stack's lower sheet in VASP, on 2×2 k-points (39 atoms): 575 s on 60 vCPUs (AMD EPYC).", "r²SCAN+rVV10 energy and dipole of the stack's upper sheet in VASP, on 2×2 k-points (24 atoms): 608 s on 60 vCPUs (AMD EPYC)."]}